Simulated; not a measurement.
{"formula": "Tl3La3HfSe8", "space_group": "R-3m", "property": "relaxed structure and formation energy", "method": {"name": "r²SCAN+rVV10", "program": "our DFT code"}, "notes": ["A learned potential took the relaxation's first steps, and DFT finished it. No distortion of lower symmetry was looked for, except any that an order of spins or orbitals brings, so the crystal may be unstable against one.", "The values with spin–orbit coupling rest on a further run, with no atom moved. All the others leave it out. In our tests on six compounds, our DFT code and VASP differed by 0.01 eV per atom on average in the coupling's effect on the formation energy.", "The hull is built from a list of measured and predicted phases of these elements, in the same method. Most of those were relaxed by a learned potential and then loosely by DFT, which in a few left the potential's cell as it was.", "In our tests the cohesive energies of 22 transition metals missed by 0.4 eV per atom on average, and a compound carries its elements' errors in proportion.", "Without spin–orbit coupling, which lowers free atoms of Tl, Pb, Bi and Po, the cohesive energy is too high.", "A label such as Se1 counts that element's sites, in the structure's order.", "Our list of phases has no other structure of this formula, so none was compared.", "The gap in r²SCAN+rVV10 is typically 20 to 30% too narrow, by our tests."], "structure": {"cell": {"a": 8.53, "c": 23.013}, "sites": [["Tl", "9d", 0.5, 0, 0.5], ["La", "9e", 0.5, 0, 0], ["Hf", "3a", 0, 0, 0], ["Se", "6c", 0, 0, 0.261], ["Se", "18h", 0.1511, 0.8489, 0.0672]], "relaxed_in": "r²SCAN+rVV10", "before_relaxation": {"source": "a calculated one from the Alexandria database", "space_group": "R-3m", "cell": {"a": 8.595, "c": 23.356}, "sites": [["Tl", "9d", 0.5, 0, 0.5], ["La", "9e", 0.5, 0, 0], ["Hf", "3a", 0, 0, 0], ["Se", "6c", 0, 0, 0.2621], ["Se", "18h", 0.1511, 0.8489, 0.0661]]}}, "values": {"formation_energy_eV_per_atom": -1.594, "energy_above_hull_meV_per_atom": 48, "cohesive_energy_eV_per_atom": 4.8, "band_gap_eV": 1.24, "gap_is_direct": true, "least_direct_gap_eV": 1.24, "density_g_per_cm3": 6.32, "volume_Å3_per_atom": 32.22, "magnetic_order": "none", "formation_energy_with_spin_orbit_eV_per_atom": -1.563, "band_gap_with_spin_orbit_eV": 1.2, "least_direct_gap_with_spin_orbit_eV": 1.2, "dimensions_of_bonding": 3, "is_polar": false, "nearest_neighbours_Å": {"Hf–Se": 2.71, "La–Se": 2.97, "Tl–Se": 3.28}, "neighbours": {"Tl": "6 Se (2 at 3.28 and 4 at 3.29 Å) [TlSe₆ octahedron, angles 72 to 108°]", "La": "6 Se (2 at 2.97 and 4 at 3.01 Å) [LaSe₆ octahedron, angles 79 to 101°]", "Hf": "6 Se at 2.71 Å [HfSe₆ octahedron]", "Se1": "3 La at 2.97 Å and 3 Tl at 3.28 Å", "Se2": "1 Hf at 2.71 Å, 2 La at 3.01 Å and 2 Tl at 3.29 Å"}, "lowest_mixture_of_other_formulas": [{"formula": "TlLa5Se8", "space_group": "I-4", "share_of_atoms": 0.424, "formation_energy_eV_per_atom": -2.163, "structure_is_from": "the Materials Project"}, {"formula": "Tl4HfSe4", "space_group": "P-1", "share_of_atoms": 0.382, "formation_energy_eV_per_atom": -0.842, "structure_is_from": "the Materials Project"}, {"formula": "La2HfSe5", "space_group": "Pnma", "share_of_atoms": 0.194, "formation_energy_eV_per_atom": -2.076, "structure_is_from": "the Materials Project"}], "energy_above_that_mixture_meV_per_atom": 48}, "notes_on_the_results": {"notes": ["Through its 6 Se, Tl shares edges with 4 Tl, 4 La and 2 Hf, and corners with 6 La. Through its 6 Se, La shares edges with 4 Tl, 4 La and 2 Hf, and corners with 6 Tl. Through its 6 Se, Hf shares edges with 6 Tl and 6 La.", "The formation energy is relative to hcp Tl, double hcp La, hcp Hf and trigonal Se.", "No moments survive from a start with parallel spins.", "The band gap is direct, at the zone-boundary point k = (0, 0, 1.5). Here k is in the reciprocal axes of the conventional cell."], "on_the_method": {"known_error": "On compounds with a large volume per atom in our tests, it missed measured formation enthalpies by 0.06 eV per atom and volumes by 1.7% on average. Its competing phases and elements may have used any of our builds. Put on one zero, their energies agreed within 0.13 meV per atom in nine of ten, but about one magnetic run in fifty ended in another state."}}, "run_times": {"relaxation_and_ground_state": ["The learned potential PET-MAD, first guess at the structure, which DFT may not use (15 atoms): 13 s on 4 vCPUs (Intel Xeon).", "Our DFT code, r²SCAN+rVV10 single point, 2 runs (15 atoms): 10 s (16 k-points) and 40 s (25 k-points, spin-polarised) on 4 vCPUs (Intel Xeon).", "Our DFT code, r²SCAN+rVV10 relaxation, 2 runs (15 atoms): 12 s (25 k-points, 6 steps) and 15 s (108 k-points, 2 steps) on 16 vCPUs (Intel Xeon).", "Our DFT code, r²SCAN+rVV10 single point with band energies (15 atoms, 25 k-points, bands at 37 k-points): 16 s on 16 vCPUs (Intel Xeon).", "Our DFT code, r²SCAN+rVV10 single point with band energies (15 atoms, 25 k-points, bands at 11 k-points): 22 s on 4 vCPUs (Intel Xeon).", "Our DFT code, r²SCAN+rVV10+SOC single point with band energies (15 atoms, 16 k-points, bands at 8 k-points): 19 s on 16 vCPUs (Intel Xeon).", "Together these used 22 vCPU-minutes."]}}